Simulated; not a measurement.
{"formula": "Ge2Sb2Te5", "space_group": "P-3m1", "property": "one free layer's structure and bands, and the energy to peel it off the crystal", "method": {"name": "r²SCAN+rVV10, with HSE06 for the gap that is marked so", "program": "dft", "known_error": "In our tests its exfoliation energies lay within the wide scatter of measurements for three crystals and 35% under the one measurement for a fourth, the gaps of 11 monolayers were on average a fifth narrower than tunnelling spectra give on a substrate (which itself narrows them), and the ionisation energies of three dichalcogenides were within 0.15 eV of the usual values on a substrate, so that with the narrow gaps their affinities came out 0.4 to 0.6 eV too large, while wide-gap BN's ionisation energy was 1.5 eV too small. Those tests were all without HSE06."}, "notes": ["The layer's other figures leave out spin–orbit coupling.", "The shortest contact between the crystal's layers is Te–Te.", "The layer was relaxed with about 14 Å of vacuum between its images, keeping its symmetry, and wasn't tested for distortions or unstable vibrations. Its cell is converged to about 0.3% by its stress, with any steps made between relaxations in fixed cells.", "The space group and the ground state are the bulk crystal's, as are the sizes of the errors in the later notes, though their warnings about the method hold for the layer too."], "caution": "Some of these results are doubtful; see the notes after them.", "structure": {"free_layer": {"layer_group_in_its_standard_setting": "p-3m1", "cell": {"a": 4.192, "b": 4.192, "gamma": 120.0}, "columns": ["element", "x", "y", "height_Å"], "atoms": [["Ge", 0.0, 0.0, -5.972], ["Ge", 0.0, 0.0, 5.972], ["Sb", 0.3333, 0.6667, -2.03], ["Sb", 0.6667, 0.3333, 2.03], ["Te", 0.3333, 0.6667, -7.38], ["Te", 0.6667, 0.3333, -3.782], ["Te", 0.0, 0.0, 0.0], ["Te", 0.3333, 0.6667, 3.782], ["Te", 0.6667, 0.3333, 7.38]], "relaxed_in": "r²SCAN+rVV10"}, "bulk_crystal": {"cell": {"a": 4.212, "c": 17.708}, "sites": [["Ge", "2c", 0, 0, 0.3343], ["Sb", "2d", "1/3", "2/3", 0.1138], ["Te", "1a", 0, 0, 0], ["Te", "2d", "1/3", "2/3", 0.4136], ["Te", "2d", "1/3", "2/3", 0.7877]], "relaxed_in": "r²SCAN+rVV10", "starting_structure": "a calculated one from the Materials Project"}}, "values": {"exfoliation_energy_meV_per_Å2": 18.8, "exfoliation_energy_meV_per_atom": 32, "layer_band_gap_eV": 0.41, "layer_gap_is_direct": null, "layer_least_direct_gap_eV": 0.51, "layer_least_direct_gap_at": "a point 0.1 of the way from Γ to K", "layer_band_gap_hse06_eV": 0.59, "layer_band_gap_with_spin_orbit_eV": 0.0, "layer_ionisation_energy_eV": 5.11, "layer_electron_affinity_eV": 4.7, "layer_magnetic_order": "none", "layer_thickness_between_outermost_nuclei_Å": 14.76, "layer_strain_when_freed_percent": -0.5, "layer_spacing_in_the_crystal_Å": 17.71, "shortest_contact_between_layers_Å": 3.91}, "ground_state": {"method": "r²SCAN+rVV10", "program": "dft", "energy_above_hull_meV_per_atom": 29, "magnetic_order": "none"}, "notes_on_the_results": {"notes": ["The layer's gap comes out indirect, with its valence top at a point 0.3 of the way from Γ to M and its conduction bottom at a point 0.1 of the way from Γ to M, but by under 0.1 eV, too little for the method to settle.", "In HSE06, by the DFT code, at the same positions and without spin–orbit coupling, the layer's gap is 0.59 eV, indirect by 0.10 eV. The crystal's gap in HSE06 is zero.", "In the DFT code's r²SCAN+rVV10, the layer's gap is none, or under 0.05 eV, with spin–orbit coupling and 0.41 eV without. The coupling may have inverted the bands, which wasn't tested.", "The remaining notes are on the crystal's structure and ground state.", "Another structure of this formula, one from the Materials Project in space group P-3m1 too but with its atoms arranged differently, lies 5 meV per atom below the crystal.", "The ground state's bands, in r²SCAN+rVV10, touch or overlap only slightly, and that functional can close a real gap.", "Spin–orbit coupling takes the ground state's density of states at the Fermi level from 0.06 to 0.03 per eV per atom."]}, "run_times": {"this_property": ["r²SCAN+rVV10 single point, 5 runs (9 atoms, 676 k-points): 8 to 65 s each on 16 vCPUs, summing to 2.5 min.", "r²SCAN+rVV10 single point, 3 runs (9 atoms, cell with vacuum): from 12 s (64 k-points) to 51 s (169 k-points) on 4 vCPUs, summing to 83 s.", "r²SCAN+rVV10 relaxation in a fixed cell, 3 runs (9 atoms, 169 k-points, cell with vacuum): from 20 s to 34 s (both of those: 3 steps) on 16 vCPUs, summing to 79 s.", "r²SCAN+rVV10 single point with band energies, 6 runs (9 atoms, 64 k-points, cell with vacuum): from 13 s (bands at 34 k-points) to 21 s (bands at 53 k-points) on 16 vCPUs, summing to 1.8 min.", "r²SCAN+rVV10 single point with band energies, 2 runs (9 atoms, 64 k-points, bands at 21 k-points, cell with vacuum): 30 to 38 s each on 4 vCPUs (Intel Xeon).", "HSE06 single point with band energies, 2 runs (9 atoms): 1.7 min (98 k-points, bands at 5 k-points) and 3.0 min (49 k-points, bands at 6 k-points, cell with vacuum) on 16 vCPUs.", "r²SCAN+rVV10+SOC single point with band energies (9 atoms, 36 k-points, bands at 14 k-points, cell with vacuum): 52 s on 16 vCPUs (Intel Xeon).", "Together these used 3.2 vCPU-hours."]}}